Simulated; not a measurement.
{"formula": "AcAg2InF8", "space_group": "P2/m", "property": "electric field gradients and quadrupole couplings", "method": {"name": "r²SCAN", "program": "dft", "known_error": "In our tests on 74 crystals, 83 quadrupole couplings of various elements lay typically 10% from the measured ones, and within 25% four times in five, though small ones can be far off."}, "notes": ["The gradients are for atoms at rest. Vzz is the tensor's principal value of largest size. A coupling is the size of eQVzz/h, for the isotope's tabulated quadrupole moment Q (Stone, IAEA, INDC(NDS)-0833, 2021). A site's number counts its element's sites in the structure's order.", "Spin–orbit coupling is left out, which can move the gradients at and beside In. In our tests it moved some heavy elements' by next to nothing, and Bi's in Bi₂Se₃ by over half.", "We haven't compared a gradient at Ac with measurement, so the known error doesn't cover it.", "The remaining notes are on the crystal's structure and ground state.", "r²SCAN puts Cu's and Ag's filled d levels too high, so such a compound's gap is typically 1 to 2 eV too narrow, and can close."], "structure": {"cell": {"a": 4.15, "b": 7.761, "c": 5.731, "beta": 94.28}, "sites": [["Ag", "2i", 0, 0.2278, 0], ["In", "1g", 0.5, 0, 0.5], ["Ac", "1h", 0.5, 0.5, 0.5], ["F", "2m", 0.0662, 0, 0.291], ["F", "2n", 0.013, 0.5, 0.7439], ["F", "4o", 0.4436, 0.2205, 0.72]], "relaxed_in": "r²SCAN", "starting_structure": "a calculated one from the Alexandria database"}, "values": {"sites": {"Ag": {"Vzz_1e21_V_per_m2": 3.97, "asymmetry": 0.66}, "In": {"Vzz_1e21_V_per_m2": 13.0, "asymmetry": 0.45, "Vzz_axis": "at 77° to its shortest bond (to F)", "isotope": "115In", "quadrupole_coupling_size_MHz": 242, "highest_NQR_line_MHz": 39.6}, "Ac": {"Vzz_1e21_V_per_m2": 20.9, "asymmetry": 0.23}, "F1": {"Vzz_1e21_V_per_m2": 7.67, "asymmetry": 0.02}, "F2": {"Vzz_1e21_V_per_m2": -0.58, "asymmetry": 0.38}, "F3": {"Vzz_1e21_V_per_m2": 5.89, "asymmetry": 0.24}}}, "ground_state": {"method": "r²SCAN", "program": "dft", "energy_above_hull_meV_per_atom": 86, "magnetic_order": "none"}, "notes_on_the_results": {"notes": ["By Löwdin's projections, In's p orbital along the axis of Vzz holds 0.31 electrons, and the two across it 0.34 each on average. These counts move charge from anions to cations, so they compare only between sites with like neighbours, and to about 0.03 electron. In our tests an imbalance of under 0.2 electron followed the gradient poorly."]}, "run_times": {"this_property": ["r²SCAN single point with electric field gradients (12 atoms, 216 k-points): 47 s on 4 vCPUs (Intel Xeon).", "r²SCAN single point (12 atoms, 216 k-points): 72 s on 4 vCPUs (Intel Xeon).", "Together these used 7.9 vCPU-minutes."]}}